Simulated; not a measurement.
{"what": "One Ar atom of 50 eV hits TiN(111), with a full layer of O in the places of the next N, and H on one O in three, along the normal, as an ion from a plasma would", "aimed_at": "point 1 of an evenly scattered sequence", "series": "Other records change one of the energy, the projectile, the angle, the aim and the surface.", "method": "Born–Oppenheimer dynamics on r²SCAN forces from plane-wave PAW DFT in VASP, at a cutoff of 400 eV, with the PAW files Ti_sv_GW, N_GW_new, O_GW_new, H_GW and Ar_GW, the Γ point, Gaussian smearing of 0.2 eV and no dipole correction. Our script moved the atoms by velocity Verlet, with a varying time step. The slab was relaxed in r²SCAN, to forces of 0.01 eV/Å, and starts at rest, with no thermal or zero-point motion. The Ar arrives as a neutral atom with 50 eV far from the surface, and stands for an ion that has been neutralised on its way in. The atoms at the slab's back are on weak springs, with friction and a mass of at least 16 daltons, so that they take up the shock as a deep solid would. Atoms over 5.1 Å to the side of the first contact have a weaker friction, which takes up what would have spread sideways, unless the projectile has touched them or they're off their sites. Spin-polarised states are tried as atoms come loose, but only for H and for those with two or more unpaired electrons when free, and not always for fast ones, which can be taken out from 1 Å beyond a bond's length. If a trial's state is lower, and the atom or group that gains the moment is loose, that gets the difference back as motion, having been pulled back by too high a state. Otherwise the difference is lost. Whatever comes clear of the slab is taken out of the cell, and its energy is corrected for the rest of its way by calculating it and the slab apart. The run ends 60 fs after the last atom had 1 eV or was on its way out, or at a limit of time or steps. It goes on for up to 510 fs after the hardest collision while a halogen, or a projectile heavier than He, is driven in and most of the energy is potential, since it may then rebound. If a bond has changed, an atom other than H is over 2 Å from its place, or the slab has gained or lost an atom, it's then relaxed with its back held, which is a sudden quench.", "surface": "The slab was cut from the bulk crystal, with 7 atomic layers, of which 4 are Ti. The lowest 3 are held at the bulk's places. A held layer of O covers its back. The full, ordered layer is an idealised ending. For this impact it was repeated sideways, to 1.75 times the area. The cell is Ti₈₄N₆₃O₄₂H₇, over 162 Å², and 10.3 Å thick. Here only 63 atoms count as its back, and the rest are free.", "known_errors": "This is one trajectory, and no yield or mean. The first collision changes smoothly with the aim and the energy, but what leaves and what damage stays can change wholly with a shift of a few tenths of an Å, as a real surface's vibrations would bring. The surface is undamaged, where one under a plasma is soon disordered. The electrons stay in their ground state, so an ion's neutralisation energy and any heating of the electrons are left out. Along the part of its path that lies no more than 1 Å outside the slab, Lindhard and Scharff's formula puts the projectile's loss to them at 3.1 eV (6% of its energy), which is only a rough guide for so slow an atom. The usual cells' sizes and frictions were tested with the learned potential NEP89 and a ZBL repulsion, on 780 impacts of Ar at 25 to 75 eV on 13 surfaces, against cells of about 800 to 1,500 atoms, which for the amorphous ones were wider but no deeper. The projectile's fate was the same in 97%, and the energy that it kept differed by a mean 0.4% of the impact's. Where either cell lost an atom off its top, both lost as many in about 70%. The counts of broken bonds differed by 28% of their mean. This sort of impact hasn't been checked against measurements.", "doubts": ["Some of these results are doubtful; see the notes after them."], "depths": "Depths count down from the host's top, which is the highest atom of its own elements in the slab at rest, outside any loose molecule, and are negative above that. Bonds are judged by distance.", "first_atoms_near_the_line_of_flight_in_r²SCAN": [{"atom": "H", "depth_Å": -2.1, "off_the_line_by_Å": 1.47, "bonded_to": "1 O", "its_shortest_bond_Å": 0.97, "Bader_charge_e": 0.72}, {"atom": "O", "depth_Å": -1.13, "off_the_line_by_Å": 1.47, "bonded_to": "3 Ti and 1 H", "its_shortest_bond_Å": 0.97, "Bader_charge_e": -1.42}, {"atom": "O", "depth_Å": -1.02, "off_the_line_by_Å": 1.51, "bonded_to": "3 Ti", "its_shortest_bond_Å": 1.97, "Bader_charge_e": -1.2}, {"atom": "Ti", "depth_Å": 0.0, "off_the_line_by_Å": 0.92, "bonded_to": "3 N and 3 O", "its_shortest_bond_Å": 1.97, "Bader_charge_e": 1.97}], "outcome_in_r²SCAN": "The Ar is reflected, and keeps 5.10 eV (10.2% of its energy). Nothing else leaves within 287 fs. Once relaxed, atoms of the slab that have moved by over 1 Å: 1 H (it began 2.1 Å above the host's top). The furthest move is 2.90 Å. Bonds between its remaining atoms that are broken: 1 O–H. New ones: 1 O–H (0.97 Å). That is only a rearrangement, within 0.2 eV of the untouched slab's energy.", "the_trajectory_in_r²SCAN": {"fs": 287, "steps": 400, "the_projectile's_greatest_depth_Å": -0.49, "its_closest_approaches_Å": {"H": 1.65, "N": 1.95, "O": 1.72, "Ti": 1.54}, "what_came_clear": [{"what": "Ar", "through": "the top", "clear_after_fs": 208, "kinetic_energy_far_away_eV": 5.1, "degrees_from_the_normal": 32, "turned_by_degrees": 148, "cost_of_the_rest_of_its_way_when_taken_out_eV": 0.03}], "greatest_kinetic_energy_of_one_of_the_slab's_atoms_eV": {"Ti": {"in_the_trajectory": 13.34, "from_a_head-on_collision_of_two_free_atoms": 49.59}, "N": {"in_the_trajectory": 2.55, "from_a_head-on_collision_of_two_free_atoms": 38.44}, "O": {"in_the_trajectory": 3.96, "from_a_head-on_collision_of_two_free_atoms": 40.84}, "H": {"in_the_trajectory": 1.69, "from_a_head-on_collision_of_two_free_atoms": 4.8}}, "where_the_energy_is_at_the_end_eV": {"the_motion_of_all_that_left": 5.1, "the_motion_of_all_that_stayed": 14.13, "potential_energy": 14.54, "taken_up_by_friction": 15.98, "lost_in_changes_of_electronic_state": 0.0, "lost_by_the_total's_error": 0.25}, "some_steps": {"columns": ["fs", "the projectile's depth, Å", "its kinetic energy, eV", "its nearest atom, Å", "the slab's kinetic energy, eV", "the potential energy, eV"], "rows": [[0.8, -4.67, 50.02, "H 2.96", 0.0, -0.03], [5.0, -4.02, 50.02, "H 2.42", 0.0, -0.03], [9.2, -3.37, 49.67, "H 1.95", 0.0, 0.33], [13.4, -2.73, 47.36, "H 1.66", 0.11, 2.54], [17.7, -2.1, 40.52, "H 1.80", 1.29, 8.2], [23.2, -1.39, 25.76, "Ti 1.70", 6.57, 17.67], [27.5, -0.99, 12.78, "Ti 1.54", 12.77, 24.5], [31.6, -0.76, 9.0, "Ti 1.75", 19.36, 21.58], [75.7, -0.93, 1.42, "O 2.56", 13.04, 34.55], [132.5, -2.26, 3.07, "O 2.45", 16.4, 24.72], [174.7, -3.69, 4.9, "O 2.65", 20.04, 15.96], [199.7, -4.74, 5.15, "H 3.46", 15.42, 18.4], [240.3, null, null, null, 16.49, 14.6], [280.7, null, null, null, 12.44, 16.54]]}}, "the_hardest_collision": {"about": "The step with the greatest force on the projectile, before anything had left. Its potential energy counts from the slab at rest and the projectile far away, and is a single point in each method on r²SCAN's structures. ", "fs": 27.5, "depth_Å": -0.99, "nearest_atom": "Ti", "distance_Å": 1.54, "r²SCAN_force_eV_per_Å": 48.0, "the_projectile's_kinetic_energy_eV": 12.78, "potential_energy_eV": {"r²SCAN": 24.51, "r²SCAN+rVV10": 24.26, "PBEsol": 23.09, "RPBE": 25.45}, "the_methods'_spread": "2.36 eV, which is 5% of the impact's energy"}, "afterwards": {"about": "The slab was relaxed in r²SCAN to forces of 0.05 eV/Å, which can leave a few tenths of an eV of strain. The lasting energy is that of this slab, and of each atom or group that was taken out, relaxed and at rest, over the untouched slab's and the free projectile's. The other methods' are single points on r²SCAN's structures. One k-point couples the damage to its periodic images, so each method's value includes -0.03 eV, by which a shifted 2×2 mesh changes r²SCAN's on the same structures.", "lasting_energy_eV (negative is downhill)": {"r²SCAN": 0.17, "r²SCAN+rVV10": 0.17, "PBEsol": 0.2, "RPBE": 0.18}, "methods_on_its_sign": "too near zero to tell", "starting_places_with_no_like_atom_within_1_Å": "1 H", "the_furthest_moves_of_over_1_Å": ["H from -2.57 -3.01 2.10 to -0.04 -1.57 2.10"]}, "starting_structure": {"about": "36 atoms at and beneath the first contact, relaxed in r²SCAN. All places are in Cartesian Å, with x and y from the aim, and z from the host's top. The line of flight crosses x = y = 0 at z = 4.09.", "cell": [[-12.934, 4.481, 0.0], [-10.347, -8.961, 0.0], [0.0, 0.0, 24.3]], "atoms": ["H 0.02 1.47 2.10", "H -2.57 -3.01 2.10", "H 2.61 -3.01 2.10", "O 0.02 1.47 1.13", "O -2.57 -3.01 1.13", "O 2.60 -3.01 1.13", "O 0.02 -1.51 1.02", "O -2.57 -0.02 1.02", "O 2.60 -0.02 1.02", "O -2.57 2.97 1.02", "O 2.60 2.97 1.02", "O 0.02 4.46 1.02", "Ti 0.92 -0.09 0.00", "Ti -1.67 -1.44 0.00", "Ti -1.79 1.47 0.00", "Ti 0.80 -3.01 0.00", "Ti 0.92 3.04 0.00", "Ti 3.39 1.47 0.00", "Ti 3.51 -1.44 0.00", "Ti -4.25 -0.09 0.00", "N -0.84 -0.01 -1.20", "N 1.73 1.47 -1.20", "N 1.75 -1.52 -1.20", "N -0.84 2.96 -1.20", "N -0.86 -3.01 -1.20", "N -3.44 1.47 -1.20", "N -3.43 -1.52 -1.20", "N 4.34 -0.01 -1.20", "Ti 0.02 1.47 -2.40", "Ti 0.02 -1.51 -2.42", "Ti -2.57 2.97 -2.42", "Ti -2.57 -0.02 -2.42", "Ti 2.61 -0.02 -2.42", "N 0.88 -0.02 -3.66", "N -1.70 1.47 -3.66", "N -1.71 -1.52 -3.66"]}, "notes_on_the_results": {"doubts": ["The run reached its limit of steps at 287 fs, while an atom was still fast or loose or might rebound, so more might yet have happened."]}, "run_times": ["r²SCAN relaxation in VASP (196 atoms): 7,268 s on 32 vCPUs (Intel Xeon).", "single points of a free atom or molecule in VASP, in several spin states (r²SCAN) (1 atoms): 32 s on 16 vCPUs (AMD EPYC).", "a leg of a r²SCAN trajectory in VASP, 11 runs (197 atoms): 5,722 to 17,524 s each on 32 vCPUs (AMD EPYC, Intel Xeon).", "single points in VASP (r²SCAN, r²SCAN+rVV10, PBEsol, RPBE), 3 runs (196 to 197 atoms): 1,913 to 2,400 s each on 32 vCPUs (AMD EPYC, Intel Xeon).", "single points of a free atom or molecule in VASP, in several spin states (r²SCAN, r²SCAN+rVV10, PBEsol, RPBE) (1 atoms): 54 s on 16 vCPUs (AMD EPYC).", "r²SCAN relaxation in VASP, after an impact (196 atoms): 8,594 s on 32 vCPUs (Intel Xeon).", "single point in VASP (r²SCAN), 2 runs (196 atoms): 2,398 to 4,141 s each on 32 vCPUs (AMD EPYC, Intel Xeon).", "r²SCAN single point in VASP, with Bader's charges by critic2 (196 atoms): 496 s on 32 vCPUs (AMD EPYC)."]}